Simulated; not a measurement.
{"formula": "EuYSi2O7", "space_group": "C2", "property": "refractive index and optical absorption", "method": {"name": "r²SCAN by independent particles, moved to HSE06's gap, without excitons, local fields, phonons or spin–orbit coupling", "program": "dft", "known_error": "We have no test on magnets, and in our tests on 54 other crystals with direct gaps over 1.2 eV, it missed the refractive index measured below the gap by 3% on average."}, "notes": ["Spin–orbit coupling, which is left out, splits a partly filled f shell, and may change the gap and this spectrum markedly.", "The onsets share the error of HSE06's gap. We have no test on trivalent europium, whose empty 4f level may set the gap, and in our tests on three chalcogenides of divalent europium, whose gaps start from 4f levels, HSE06 was 1 to 1.5 eV narrower than the measured gap.", "Coordinates of k are in the reciprocal axes of the conventional cell.", "The remaining notes are on the crystal's structure and ground state.", "r²SCAN puts Eu's filled 4f levels too high, which narrows the gap of a compound of divalent Eu or closes it, and its volume can be 5% too small. It also binds trivalent Eu too weakly, by about 0.6 eV for each Eu atom beyond its usual error, in our test against measurement.", "Beside the open 4f shell of trivalent Ce, Eu or Yb, the gap in r²SCAN usually opens at the 4f levels, and was 4 to 8 times too narrow in our tests on five oxides.", "r²SCAN can choose the wrong magnetic order, or give one to a crystal that really has none."], "caution": "Some of these results are doubtful; see the notes after them.", "values": {"refractive_index_at_long_wavelengths": 1.71, "electronic_permittivity": 2.91, "refractive_index_at_589_nm": 1.73, "refractive_index_at_589_nm_by_polarisation": {"at 25° from c": 1.69, "along b": 1.75, "at 37° from a": 1.76}, "birefringence_at_long_wavelengths": 0.064, "birefringence_at_589_nm": 0.075, "abbe_number": 29, "onset_of_direct_absorption_at_1_per_μm_eV": 3.46, "onset_above_band_gap_eV": 0.0, "onset_of_direct_absorption_at_10_per_μm_eV": 3.48, "direct_absorption_at_589_nm_per_μm": 0, "efficiency_of_an_ideal_solar_cell_0.5_μm_thick_by_direct_absorption_percent": 1.4}, "structure": {"cell": {"a": 6.958, "b": 9.121, "c": 4.717, "beta": 101.81}, "sites": [["Eu", "2a", 0, 0, 0], ["Y", "2a", 0, 0.6129, 0], ["Si", "4c", 0.2153, 0.3034, 0.4125], ["O", "2b", 0, 0.2898, 0.5], ["O", "4c", 0.1229, 0.8044, 0.286], ["O", "4c", 0.226, 0.4528, 0.2265], ["O", "4c", 0.242, 0.1588, 0.2204]], "relaxed_in": "r²SCAN", "starting_structure": "a calculated one from the Alexandria database"}, "ground_state": {"method": "r²SCAN", "program": "dft", "energy_above_hull_meV_per_atom": 10, "magnetic_order": "ferromagnetic", "kind_of_order_is_decided_in_this_method": false}, "notes_on_the_results": {"notes": ["Every transition is moved up by 2.72 eV, which makes the least direct gap 3.46 eV, as in HSE06. That is also its band gap, to within 0.02 eV.", "The transition across r²SCAN's least direct gap, at a point near k = (0.05, 0, 0.33), is forbidden or nearly so: its Kane energy 2|p|²/m is under 0.01 eV. No transition at that point up to 3.0 eV higher has a mean Kane energy of 1 eV. But absorption is strong just above that gap, so the transition across the least direct gap doesn't describe the edge.", "Up to 10 eV, the mean ε₂, smoothed by 0.1 eV, has peaks of 0.87 at 3.6 eV and 0.70 at 4.2 eV.", "The shift exceeds the gap that it corrects, so the strength of the absorption near the edge is uncertain. Where that absorption is strong, the index is uncertain too, even at long wavelengths. In a magnet one shift for all transitions is crude, and those within an ion's own shell, which colour many such crystals, are missing. r²SCAN misplaces the f levels of Eu, so the transitions from or to them are unreliable.", "The remaining notes are on the crystal's structure and ground state.", "Its Eu has a moment of about 6 μB, which marks it as trivalent, or nearly so. The real trivalent ion has no moment in its ground state, since its orbital moment, which is left out here, cancels its spin. r²SCAN also puts its one empty majority-spin 4f level at or just above the Fermi level, which closes any real gap or makes it far too narrow.", "The magnetic order is undecided, since the lowest states are too close to rank with confidence.", "The gap depends on the order: in r²SCAN and on the same k-points, another state, with opposed spins and no net moment, has a gap that is 0.05 eV wider."]}, "run_times": {"this_property": ["HSE06 single point with band energies (11 atoms, 54 k-points, bands at 8 k-points, spin-polarised): 47 s on 16 vCPUs (Intel Xeon).", "r²SCAN single point with independent-particle optics (11 atoms, 288 k-points, 92 bands, k·p interpolation between the k-points, spin-polarised): 60 s on 16 vCPUs (Intel Xeon).", "r²SCAN single point with independent-particle optics (11 atoms, 288 k-points, 1 k-point for the optics, 32 empty bands, spin-polarised): 76 s on 16 vCPUs (Intel Xeon).", "Together these used 49 vCPU-minutes."]}}